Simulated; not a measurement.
{"formula": "Ba3ZnFe2O9", "space_group": "P-3m1", "property": "orbital make-up of the electronic states", "method": {"name": "r²SCAN+U (U = 2.5 eV on Fe), with Löwdin's projections of the states", "program": "our DFT code", "known_error": "In our tests on eleven compounds of Cr to Ni, VASP's U, which acts on other orbitals than our DFT code's, gave the d states 1 to 9 points more of the valence edge, in one made the lowest empty state another band's, and moved the d states' centre up by up to 0.4 eV and the anion's p down by up to 0.6 in the five where those were compared, while another choice of orbitals often changes a share by 10 to 60% of itself."}, "notes": ["Our DFT code projects the states on free atoms' orbitals, made orthogonal by Löwdin's method, and our own script averages over energy, so counts and shares are approximate.", "A shell's centre is the mean energy of the middle 80% of its filled states, over all its element's atoms, and its marks are the means around their 10% and 90% points. Its count includes its share of the bonds, so a formally empty shell has one too.", "What a shell has below the lowest energy that is counted, as in the 2s bands of N, O and F, is left out, so its count can be short.", "In our tests against measurement (in arXiv:1505.05245 and arXiv:2007.11150), r²SCAN put the d states of Zn and Cd 1.6 to 3.2 eV too high.", "Energies are from the Fermi level, and states are counted down to −12 eV, or −17 for Ba 5p and Zn 3d. A shell may have gaps between its marks, so its centre is a mean and needn't be a level. Weight in a distant band can pull a mark far out, and the centre too.", "The U lowers the filled states of the shell that it acts on and raises the empty ones, so these figures depend on its size.", "Densities of states are of both spins, and are converged to about 5%, except beside narrow peaks and in dips. Those at the Fermi level are averaged over about 0.1 eV, so beside a steep edge they take in its tail.", "The rest of the states lies in shells that aren't named, such as most elements' outer s, or in no orbital, as between the atoms. Most metals' empty p shells aren't projected on, so their neighbours' counts and shares take in part of that weight.", "The empty d shell of Ba is projected on for the shares, and not for the counts.", "The d shell of Ba is wide enough to take in part of the neighbours' states, so its weight at the Fermi level can be too high.", "These states are calculated without spin–orbit coupling, which would split Ba 5p.", "The remaining notes are on the crystal's structure and ground state.", "r²SCAN+U can choose the wrong magnetic order, or give one to a crystal that really has none."], "caution": "The crystal's structure or ground state is in some doubt; see the notes after the results.", "values": {"filled_shells": {"Ba 5p": {"electrons_per_atom": 5.9, "centre_eV": -9.75, "lower_mark_eV": -10.2, "upper_mark_eV": -7.7}, "Zn 3d": {"electrons_per_atom": 9.8, "centre_eV": -5.41, "lower_mark_eV": -6.1, "upper_mark_eV": -3.5}, "Fe 3d": {"electrons_per_atom": 5.7, "centre_eV": -5.41, "lower_mark_eV": -6.5, "upper_mark_eV": -1.9}, "O 2p": {"electrons_per_atom": 5.1, "centre_eV": -1.94, "lower_mark_eV": -5.2, "upper_mark_eV": -0.4}}, "states_at_the_fermi_level_per_eV_per_atom": 0.35, "mean_states_per_eV_per_atom_in_ranges_from_the_fermi_level": {"−1.5 to 0 eV": 1.14, "−0.3 to 0 eV": 0.69, "0 to 0.3 eV": 0.18, "0 to 1.5 eV": 0.12}, "shares_at_the_fermi_level_percent": {"O 2p": 91, "Fe 3d": 4, "Ba 5d": 1, "Zn 3d": 1, "the rest": 3}, "states_at_the_fermi_level_per_eV_per_atom_of_its_element": {"Ba 5d": 0.023, "Zn 3d": 0.031, "Fe 3d": 0.1, "O 2p": 0.53}}, "structure": {"cell": {"a": 5.614, "c": 6.894}, "sites": [["Ba", "1a", 0, 0, 0], ["Ba", "2d", "1/3", "2/3", 0.3326], ["Zn", "1b", 0, 0, 0.5], ["Fe", "2d", "1/3", "2/3", 0.8293], ["O", "3e", 0.5, 0, 0], ["O", "6i", 0.1743, 0.8257, 0.6777]], "relaxed_in": "r²SCAN+U (U = 2.5 eV on Fe)", "starting_structure": "a calculated one from the Alexandria database"}, "ground_state": {"method": "r²SCAN+U", "program": "our DFT code", "energy_above_hull_meV_per_atom": 84, "magnetic_order": "ferromagnetic"}, "notes_on_the_results": {"notes": ["Within 1.5 eV of the Fermi level the density of states, per eV and atom and averaged over about 0.1 eV, is highest (1.55) at −1.20 eV. It stays above half of that from −1.53 to −0.18 eV, which reaches beyond those 1.5 eV. Within 1.5 eV of the Fermi level it is lowest (0.077) at +1.20 eV.", "The remaining notes are on the crystal's structure and ground state.", "The electrons with a U may settle in several states, and this is the lowest that a search found in this cell.", "The crystal comes out as a metal with its U, which suits insulators: a U favours moments, and an order of charges or orbitals that would open a gap can be missed."]}, "run_times": {"this_property": ["Our DFT code, r²SCAN+U single point with density of states, 2 runs (15 atoms, 245 k-points, 1,960-point k-mesh for the density of states, spin-polarised): 52 to 58 s each on 16 vCPUs (AMD EPYC).", "Of these, the runs added for the analysis of the shells (methods run: r²SCAN+U) used 15 vCPU-minutes.", "Of these, the runs added for the analysis of the Fermi level (methods run: r²SCAN+U) used 14 vCPU-minutes.", "A calculation may also rest on runs that weren't added for it."]}}